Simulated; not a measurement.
{"material": "amorphous Si₂₈Ge₆Se₄₇Te₁₉", "family": "infrared chalcogenide glasses", "design": {"base": "Se", "second": "Ge", "second_percent": 6, "third": "Si", "third_percent": 28, "fourth": "Te", "fourth_percent": 19}, "nominal_atomic_percent": {"Ge": 6.0, "Se": 47.0, "Si": 28.0, "Te": 19.0}, "method": "One cell of this glass, which learned potentials quenched from the melt and DFT then relaxed. One cell's values scatter about the glass's. The melts were cooled under a load, which was chosen to bring six trial glasses near their measured densities. So fast a quench leaves more disorder than a real glass has, and the composition may really crystallise or unmix. VASP then calculated the cells in r²SCAN+rVV10 at one k-point, without spin. A cell counts as relaxed if no force is over 0.15 eV/Å. A learned potential proposes how the ions follow a strain or a field, and directions in which it slides are pinned. That can leave one cell's modulus a fifth too high. The moduli are Voigt's averages, an upper bound. Neighbours are counted within 0.4 Å of the sum of their covalent radii but not across four-membered rings, and their means are over the atoms. The mean bond length averages each kind of bond's median. The formation energy is from the elements' crystals and molecules, whose runs had their own cutoff and k-meshes, with no correction. The electrons' responses are plain r²SCAN's. The spectrum is of independent electrons on a finer mesh, with the empty bands raised by HSE06's shift. Tauc's line is fitted where α is 100,000 to 400,000 per cm. The index is at 1550 nm, from that spectrum alone. The index leaves out the defects' absorption, below the Tauc gap or under 0.25 eV in r²SCAN. A nearly gapless cell's index can be a fifth from the others'.", "check_against_measurements": {"summary": "Against measurements on chalcogenide films and glasses, this method's mean error, and its root-mean-square error in a change, were: density 3% low and 4% (32 cases, and 1 with no value); Young's modulus 14% low and 20% (32 cases); index 7% high and 11% (18 cases); dielectric constant κ 4% high and 24% (8 cases, and 2 with no value); Tauc gap 22% low and 29% (27 cases). Over amorphous materials of all sorts, they were 1% high and 2% for 50 bond lengths, and 1% high and 13% for 53 coordination numbers. Between like materials the Tauc gap did no better than predicting no change. There were too few cases to judge dielectric constant κ. No formation energy or thermal conductivity was compared.", "properties": {"density": {"bar": "met", "least_change_taken_as_resolved": "10%"}, "Young's modulus": {"bar": "missed, with an error in a change of 20%, against a bar of 13% and 44% for predicting no change", "least_change_taken_as_resolved": "22%"}, "refractive index": {"bar": "missed, with an error in a change of 11%, against a bar of 3.5% and 22% for predicting no change", "least_change_taken_as_resolved": "13%"}, "mean bond length": {"bar": "missed, with an error in a change of 2.7% among films, against a bar of 2% and 22% for predicting no change", "least_change_taken_as_resolved": "4%"}, "mean coordination number": {"bar": "missed, with an error in a change of 13% (15% among films), against a bar of 10% and 69% for predicting no change", "least_change_taken_as_resolved": "17%"}}, "failed": {"Tauc gap, between like materials": "an error in a change of 29%, against a bar of 9% and 24% for predicting no change"}}, "atoms_in_the_cell": {"Ge": 6, "Se": 47, "Si": 28, "Te": 19}, "density_g_per_cm3": 3.771, "youngs_modulus_gpa": 13.861, "mean_coordination": 2.66, "mean_bond_length_angstrom": 2.377, "formation_energy_ev_per_atom": -0.25, "bulk_modulus_gpa": 10.51, "shear_modulus_gpa": 5.414, "failures": [], "structure_from_the_learned_potential": {"cubic_cell_side_angstrom": 14.726, "positions_angstrom": {"Ge": [[0.682, 5.863, 10.869], [1.23, 7.543, 1.486], [2.876, 7.07, 10.787], [10.981, 12.997, 0.435], [11.863, 10.131, 13.528], [12.727, 9.767, 3.503]], "Se": [[7.473, 7.324, 5.528], [4.221, 5.757, 12.287], [7.869, 14.409, 11.354], [14.651, 9.805, 1.654], [4.746, 12.248, 6.481], [9.233, 4.034, 6.216], [2.469, 3.127, 13.61], [11.988, 8.892, 11.395], [0.604, 12.467, 7.346], [7.804, 8.129, 2.309], [10.87, 12.311, 12.909], [9.309, 6.207, 11.257], [4.132, 3.919, 8.768], [7.259, 5.751, 8.712], [7.195, 5.739, 14.374], [4.767, 7.783, 0.695], [6.478, 8.598, 11.947], [4.721, 5.348, 5.636], [2.691, 11.956, 10.51], [9.131, 14.297, 4.182], [6.305, 3.24, 11.585], [13.879, 6.388, 9.129], [10.931, 6.527, 3.914], [2.484, 0.65, 8.969], [0.68, 0.054, 12.289], [3.131, 11.068, 0.828], [9.177, 2.148, 9.293], [0.947, 3.566, 10.261], [6.533, 2.219, 4.462], [9.601, 8.54, 14.01], [1.227, 5.021, 6.56], [2.068, 11.944, 4.176], [5.507, 10.086, 3.628], [10.627, 7.051, 7.914], [9.327, 2.736, 13.198], [0.32, 9.449, 9.277], [5.935, 0.695, 8.129], [2.056, 0.494, 1.116], [9.503, 0.152, 0.464], [13.646, 12.315, 10.758], [6.167, 2.372, 0.591], [2.819, 8.951, 12.3], [2.42, 8.248, 3.586], [6.674, 11.004, 0.103], [11.567, 10.76, 8.242], [8.163, 4.734, 2.578], [11.233, 5.351, 14.563]], "Si": [[7.949, 0.169, 9.082], [0.707, 11.667, 9.466], [11.552, 8.921, 6.841], [8.716, 6.133, 6.985], [8.447, 9.775, 0.844], [0.612, 14.698, 7.796], [9.47, 1.12, 2.534], [8.156, 1.925, 11.296], [5.038, 9.997, 1.359], [5.116, 5.763, 7.854], [9.167, 7.985, 4.157], [2.43, 14.17, 10.934], [1.928, 10.232, 2.677], [7.582, 2.562, 2.469], [13.13, 4.377, 13.62], [1.24, 2.622, 0.754], [4.613, 7.837, 13.12], [7.168, 3.591, 13.654], [2.395, 0.845, 13.598], [6.884, 14.668, 4.462], [8.045, 7.243, 12.841], [12.993, 10.264, 9.951], [6.461, 13.759, 6.614], [10.463, 4.751, 12.537], [9.869, 4.478, 4.071], [3.222, 3.922, 6.655], [4.375, 12.003, 4.213], [14.658, 4.37, 8.361]], "Te": [[8.618, 12.935, 7.702], [1.54, 4.104, 2.779], [13.784, 8.602, 5.768], [5.212, 13.877, 2.771], [10.128, 11.137, 2.024], [3.313, 1.712, 5.369], [13.356, 13.438, 1.467], [3.942, 7.891, 8.56], [12.286, 3.665, 11.326], [14.106, 5.721, 2.397], [9.981, 10.097, 5.237], [11.396, 2.634, 3.263], [12.688, 2.997, 7.545], [13.118, 0.619, 8.872], [0.063, 6.234, 13.367], [4.378, 14.6, 12.451], [12.978, 12.477, 3.987], [0.651, 1.135, 5.559], [13.58, 2.222, 0.1]]}}, "structure_relaxed_by_dft": {"cubic_cell_side_angstrom": 14.797, "positions_angstrom": {"Ge": [[0.685, 5.92, 10.924], [1.221, 7.601, 1.441], [2.871, 7.12, 10.836], [11.1, 13.032, 0.564], [12.087, 10.131, 13.806], [12.753, 9.654, 3.518]], "Se": [[7.531, 7.265, 5.509], [4.22, 5.825, 12.365], [7.93, 14.546, 11.328], [14.687, 9.868, 1.674], [4.818, 12.328, 6.474], [9.269, 3.978, 6.162], [2.48, 3.174, 13.709], [12.598, 8.887, 11.753], [0.66, 12.566, 7.379], [7.842, 8.189, 2.341], [11.245, 12.312, 13.097], [9.287, 6.301, 11.346], [4.092, 3.976, 8.88], [7.307, 5.758, 8.724], [7.113, 5.785, 14.435], [4.77, 7.857, 0.707], [6.455, 8.697, 12.048], [4.736, 5.33, 5.718], [2.73, 12.062, 10.577], [9.115, 14.37, 4.1], [6.322, 3.275, 11.613], [13.927, 6.473, 9.196], [10.997, 6.506, 3.903], [2.546, 0.667, 8.972], [0.706, 0.12, 12.276], [3.112, 11.139, 0.843], [9.21, 2.255, 9.321], [0.88, 3.604, 10.302], [6.534, 2.24, 4.348], [9.569, 8.654, 14.005], [1.201, 5.042, 6.622], [2.055, 11.958, 4.229], [5.483, 10.132, 3.646], [10.702, 6.892, 7.915], [9.333, 2.827, 13.26], [0.437, 9.505, 9.248], [6.018, 0.79, 8.048], [2.001, 0.491, 1.065], [9.585, 0.102, 0.396], [13.77, 12.355, 10.764], [6.161, 2.408, 0.536], [2.785, 9.007, 12.349], [2.385, 8.27, 3.573], [6.696, 11.095, 0.18], [11.566, 10.538, 8.48], [8.225, 4.756, 2.495], [11.328, 5.47, 14.593]], "Si": [[8.001, 0.263, 9.064], [0.774, 11.735, 9.484], [11.63, 8.816, 6.934], [8.759, 6.067, 6.976], [8.48, 9.824, 0.855], [0.641, 14.793, 7.861], [9.475, 1.119, 2.441], [8.204, 2.004, 11.328], [5.029, 10.066, 1.367], [5.144, 5.768, 7.927], [9.228, 7.963, 4.163], [2.467, 14.284, 10.948], [1.911, 10.272, 2.686], [7.608, 2.591, 2.372], [13.18, 4.417, 13.637], [1.203, 2.631, 0.738], [4.595, 7.914, 13.194], [7.167, 3.648, 13.687], [2.392, 0.894, 13.631], [6.879, 14.764, 4.396], [8.005, 7.317, 12.945], [13.196, 10.238, 10.063], [6.498, 13.885, 6.566], [10.478, 4.858, 12.6], [9.896, 4.47, 4.021], [3.202, 3.951, 6.751], [4.359, 12.048, 4.224], [14.67, 4.432, 8.416]], "Te": [[8.67, 13.097, 7.675], [1.445, 4.072, 2.785], [13.841, 8.535, 5.829], [5.137, 13.957, 2.786], [10.192, 11.129, 2.089], [3.301, 1.755, 5.455], [13.384, 13.522, 1.746], [4.006, 7.924, 8.632], [12.276, 3.759, 11.341], [14.141, 5.777, 2.315], [10.072, 10.035, 5.327], [11.407, 2.609, 3.203], [12.738, 2.983, 7.617], [13.232, 0.631, 8.976], [0.174, 6.166, 13.488], [4.402, 14.757, 12.486], [12.93, 12.339, 4.171], [0.641, 1.195, 5.644], [13.622, 2.245, 0.016]]}}, "run_times": ["melt and quench on a learned NEP in LAMMPS, and an anneal on PET-MAD-S 1.6, 6 runs (100 atoms): 1,019 to 1,928 s each on 4 vCPUs (AMD EPYC).", "r²SCAN+rVV10 relaxation in VASP, 6 runs (100 atoms): 260 to 751 s each on 16 vCPUs (AMD EPYC, Intel Xeon).", "r²SCAN response to a field in VASP, 4 runs (100 atoms): 953 to 3,061 s each on 16 vCPUs (AMD EPYC, Intel Xeon).", "r²SCAN+rVV10 force constants in VASP, 4 runs (100 atoms): 654 to 1,199 s each on 16 vCPUs (AMD EPYC, Intel Xeon).", "r²SCAN+rVV10 elastic constants in VASP, 6 runs (100 atoms): 929 to 1,818 s each on 16 vCPUs (AMD EPYC, Intel Xeon).", "HSE06 levels in VASP, 4 runs (100 atoms): 135 to 350 s each on 16 vCPUs (AMD EPYC, Intel Xeon).", "r²SCAN optical spectrum in VASP, 4 runs (100 atoms): 406 to 939 s each on 16 vCPUs (AMD EPYC, Intel Xeon)."]}